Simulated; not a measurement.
{"material": "amorphous SiO₂/largely crystalline HfO₂ with an oxide layer of 75% Zr and 25% Ta", "family": "dipole layers between amorphous silica and largely crystalline hafnia", "design": {"dopant": "Zr", "codopant": "Ta", "share": 25}, "added_cations_1e14_per_cm2": {"Ta": 1.81, "Zr": 5.44}, "method": "Learned potentials made this structure. NEP89 quenched the two films, and PET-MAD relaxed them, and then, with every mass set to 25 u, melted the middle of the stack at 5000 K, held it at 3200 K for 4.5 ps, cooled it to 1400 K in 9 ps and then to 100 K, and relaxed it. r²SCAN at 500 eV (PAW, Γ point, dipole correction) then relaxed it for up to 12 steps, towards 0.12 eV/Å. Atoms tagged 0 stayed where the potentials put them, and those tagged 2 moved as one body. The undoped stacks' and crystalline oxides' values were calculated beforehand in the DFT code, with the same PAW files. A threshold shift is the vacuum step of a blank, which is the same stack with a layer of HfO₂, less this stack's.", "check_against_measurements": "This method missed its check: for six elements, differences between mean shifts were 0.32 V off, where 0.25 was allowed and predicting no change gives 0.44. That supports a large change's direction, and not its size. The other quantities are unchecked. No measured shift was compared for Zr.", "limits": "There is no silicon channel, gate metal or fixed charge, and the layer was put at the interface by hand. The potentials have no explicit long-range electrostatics. PET-MAD's energies favour large dipoles more than r²SCAN's do, so it probably exaggerates differences between layers. The slab's free faces can set its gap. The melt's height is fixed by an assumed volume for each oxide, which the added thickness mostly repeats.", "note": "This is one small glass. Its step scatters from glass to glass by 0.6 to 1.2 V, depending on the layer, so only the mean of many is a prediction. A state's shares are as the DFT code divides it among the atoms, and another division would give other shares.", "zero_of_the_shifts": "The blank only adds HfO₂ to HfO₂, which should shift nothing, yet its vacuum step lies 0.26 ± 0.05 V from that of the stack with no layer, for an unknown cause. So the zero of these shifts is unsure by about that much, and those from the blank were mostly more negative than the measured ones. This layer's mean shift is negative from the blank and positive from the stack with no layer, so the calculation doesn't show which way it moves a threshold.", "threshold_shift_of_all_cells_V": {"mean": -0.126, "standard_error": 0.059, "cells": 127, "mean_from_the_stack_with_no_layer": 0.139}, "r2SCAN": {"vacuum_step_hafnia_less_silica_eV": -0.639, "slab_gap_eV": 3.83, "highest_filled_state_shares": {"Si": 0.0, "O": 0.94, "Hf": 0.06, "Zr": 0.0, "Ta": 0.0}, "lowest_empty_state_shares": {"Si": 0.02, "O": 0.35, "Hf": 0.02, "Zr": 0.06, "Ta": 0.55}, "threshold_shift_V": -1.144, "largest_force_left_eV_per_angstrom": 0.087, "dopants": {"Ta": {"effective_coordination_number": 5.19, "oxygen_bond_angstrom": 1.947, "share_of_its_oxygens_on_Si": 0.45, "share_of_its_oxygens_on_Hf": 0.36}, "Zr": {"effective_coordination_number": 4.69, "oxygen_bond_angstrom": 2.058, "share_of_its_oxygens_on_Si": 0.2, "share_of_its_oxygens_on_Hf": 0.64}}, "Si_O_Si_bridges": 43, "oxygens_on_one_Si": 10, "O_O_bonds": 0}, "structure_from_the_learned_potentials": {"cell_angstrom": [10.5, 10.5, 30.0], "elements": "Si Si Si O O Si O Si O O O O O Si O Si O Si O O O Si O O Si O O O O O Si Si Si O Si Si O Si O O O O Si O Si O O O O O Si Si O O O Si Si O O O Si O O Si O O O O O O O O O O Hf O Hf Hf Hf O O Hf O O O O O O Hf Hf O Hf Hf O O Hf Hf O O Hf Hf Hf O O O Hf O Hf O Hf Hf O O O O O Hf O O Hf O O O O O O O O O O Hf O O O O O Hf O O Hf O O O Hf Zr O O O O O O O O O Ta O Zr O O O Zr O O Zr Ta O O Zr Zr", "tags": "0111111110000101010111011111001000110011111001111100000000010000100101112111222211211221122121221212212121112212111211221111212112112221212222211111111111111111111111111", "positions_angstrom": [[6.223, 4.49, 6.845], [6.039, 4.375, 9.877], [8.315, 2.902, 10.913], [10.187, 6.933, 13.758], [7.767, 5.79, 13.301], [0.771, 5.801, 11.048], [0.945, 5.0, 9.651], [9.03, 6.669, 12.675], [9.691, 5.953, 11.384], [4.187, 0.811, 6.194], [7.568, 8.087, 6.296], [6.368, 3.982, 8.373], [7.666, 4.291, 6.097], [2.357, 9.914, 12.97], [9.73, 7.758, 7.777], [4.58, 0.895, 14.144], [4.166, 2.169, 8.389], [4.241, 2.354, 11.541], [9.373, 4.705, 8.032], [8.203, 2.687, 12.524], [3.927, 10.073, 13.454], [1.001, 7.484, 14.57], [4.89, 8.663, 6.65], [0.247, 8.172, 15.863], [6.878, 8.601, 12.087], [5.202, 5.748, 9.805], [5.799, 7.581, 11.38], [6.834, 9.928, 11.152], [3.679, 10.112, 8.488], [10.27, 10.38, 7.505], [7.397, 0.05, 9.738], [9.988, 9.17, 8.519], [6.169, 7.696, 7.105], [6.127, 0.39, 8.67], [5.222, 7.361, 9.856], [2.651, 4.283, 12.888], [9.416, 6.224, 5.748], [9.2, 7.764, 6.243], [9.787, 3.208, 10.354], [1.384, 5.088, 12.341], [1.691, 8.662, 13.708], [8.388, 8.036, 12.074], [2.145, 8.512, 10.204], [8.571, 9.499, 9.196], [10.389, 3.931, 9.044], [3.683, 7.94, 9.761], [7.896, 1.54, 10.14], [7.47, 4.273, 10.624], [1.478, 7.228, 10.898], [3.613, 1.307, 15.418], [9.216, 4.729, 6.401], [3.746, 9.859, 6.868], [6.428, 7.874, 8.729], [5.076, 3.48, 6.24], [2.205, 9.547, 6.327], [0.645, 10.102, 6.172], [0.906, 2.618, 6.502], [0.977, 9.071, 9.139], [0.717, 1.18, 5.7], [5.205, 3.318, 10.725], [3.995, 2.358, 6.768], [5.842, 6.102, 6.807], [2.51, 2.918, 6.376], [4.596, 0.791, 9.151], [4.25, 0.961, 10.704], [0.59, 2.769, 8.122], [10.373, 3.712, 5.826], [2.31, 9.644, 11.366], [10.183, 8.895, 5.477], [2.849, 3.11, 11.756], [4.795, 2.022, 13.016], [2.292, 3.55, 14.303], [9.787, 4.705, 22.701], [6.412, 6.069, 18.697], [8.024, 4.688, 19.069], [9.845, 8.901, 18.098], [1.038, 0.57, 22.994], [6.287, 8.479, 24.091], [2.783, 3.232, 24.093], [6.287, 9.952, 22.702], [1.442, 3.14, 16.623], [10.055, 2.371, 20.244], [6.286, 1.98, 22.509], [1.059, 0.848, 20.856], [2.61, 9.01, 18.182], [4.535, 1.935, 24.466], [1.037, 1.94, 24.466], [4.621, 0.934, 20.867], [6.162, 2.216, 20.319], [9.787, 3.234, 24.094], [2.788, 9.955, 22.708], [10.029, 7.316, 20.497], [6.284, 3.231, 24.093], [2.495, 0.987, 18.701], [1.037, 7.188, 24.467], [9.79, 8.483, 24.095], [1.061, 9.983, 19.112], [2.787, 1.983, 22.508], [2.82, 5.583, 18.257], [4.536, 0.568, 22.993], [4.534, 5.817, 22.987], [8.036, 9.879, 19.033], [6.29, 7.229, 22.504], [4.558, 6.17, 20.813], [8.033, 1.936, 24.465], [6.967, 9.602, 15.366], [5.144, 9.16, 16.459], [2.868, 1.934, 20.399], [8.038, 7.186, 24.46], [1.036, 5.822, 22.991], [6.387, 7.208, 20.393], [1.033, 4.382, 24.52], [4.166, 3.476, 20.205], [9.622, 3.428, 18.532], [1.406, 3.39, 20.22], [4.535, 4.377, 24.515], [9.816, 3.662, 16.514], [1.078, 5.954, 20.88], [9.793, 1.985, 22.51], [2.788, 8.481, 24.093], [5.033, 6.483, 15.621], [10.203, 1.684, 15.524], [7.444, 0.673, 20.413], [7.921, 5.901, 20.851], [8.035, 4.378, 24.516], [1.549, 0.191, 16.322], [9.789, 9.955, 22.707], [6.207, 8.658, 18.934], [9.51, 6.261, 18.889], [6.286, 4.702, 22.701], [2.847, 5.135, 20.138], [6.576, 3.267, 18.525], [4.538, 7.184, 24.46], [2.786, 7.232, 22.507], [9.797, 7.234, 22.508], [8.816, 9.775, 14.674], [8.036, 5.817, 22.989], [0.853, 8.699, 20.507], [2.784, 4.705, 22.705], [8.036, 0.567, 22.994], [4.539, 9.625, 24.518], [8.035, 9.627, 24.519], [1.039, 9.631, 24.523], [5.832, 7.386, 17.23], [5.548, 6.08, 13.812], [4.277, 3.861, 16.53], [7.569, 7.776, 16.404], [5.122, 1.178, 17.877], [0.386, 5.424, 16.657], [6.008, 0.822, 14.896], [1.65, 0.8, 13.49], [9.625, 4.269, 14.532], [8.26, 8.43, 20.421], [2.122, 6.423, 15.013], [7.926, 3.767, 14.068], [6.369, 8.501, 13.637], [9.896, 10.165, 16.219], [6.088, 4.259, 14.32], [3.939, 5.286, 12.978], [9.804, 0.735, 19.02], [2.518, 4.938, 16.387], [8.338, 5.114, 16.963], [7.776, 2.85, 15.731], [9.508, 6.831, 17.008], [1.597, 1.804, 15.19], [8.112, 3.208, 20.567], [7.932, 10.434, 17.025], [3.592, 10.407, 17.261], [5.764, 2.671, 16.745]]}, "structure_after_r2SCAN": {"cell_angstrom": [10.5, 10.5, 30.0], "elements": "Si Si Si O O Si O Si O O O O O Si O Si O Si O O O Si O O Si O O O O O Si Si Si O Si Si O Si O O O O Si O Si O O O O O Si Si O O O Si Si O O O Si O O Si O O O O O O O O O O Hf O Hf Hf Hf O O Hf O O O O O O Hf Hf O Hf Hf O O Hf Hf O O Hf Hf Hf O O O Hf O Hf O Hf Hf O O O O O Hf O O Hf O O O O O O O O O O Hf O O O O O Hf O O Hf O O O Hf Zr O O O O O O O O O Ta O Zr O O O Zr O O Zr Ta O O Zr Zr", "tags": "0111111110000101010111011111001000110011111001111100000000010000100101112111222211211221122121221212212121112212111211221111212112112221212222211111111111111111111111111", "positions_angstrom": [[6.223, 4.49, 6.845], [6.098, 4.395, 9.876], [8.337, 2.907, 10.889], [10.239, 6.991, 13.69], [7.831, 5.783, 13.28], [0.822, 5.797, 11.015], [0.974, 4.994, 9.617], [9.076, 6.663, 12.623], [9.745, 5.894, 11.37], [4.187, 0.811, 6.194], [7.568, 8.087, 6.296], [6.368, 3.982, 8.373], [7.666, 4.291, 6.097], [2.461, 9.966, 12.873], [9.73, 7.758, 7.777], [4.704, 0.914, 14.041], [4.166, 2.169, 8.389], [4.3, 2.382, 11.493], [9.373, 4.705, 8.032], [8.211, 2.676, 12.491], [4.043, 10.11, 13.321], [1.1, 7.528, 14.447], [4.89, 8.663, 6.65], [0.397, 8.228, 15.757], [6.913, 8.588, 12.038], [5.227, 5.743, 9.824], [5.784, 7.634, 11.34], [6.88, 9.957, 11.164], [3.679, 10.112, 8.488], [10.27, 10.38, 7.505], [7.407, 0.067, 9.731], [9.988, 9.17, 8.519], [6.169, 7.696, 7.105], [6.127, 0.39, 8.67], [5.219, 7.356, 9.836], [2.77, 4.315, 12.81], [9.416, 6.224, 5.748], [9.2, 7.764, 6.243], [9.822, 3.195, 10.357], [1.501, 5.138, 12.301], [1.778, 8.714, 13.591], [8.409, 7.989, 11.962], [2.163, 8.51, 10.167], [8.571, 9.499, 9.196], [10.389, 3.931, 9.044], [3.677, 7.903, 9.7], [7.907, 1.564, 10.092], [7.542, 4.312, 10.595], [1.476, 7.248, 10.871], [3.75, 1.306, 15.321], [9.216, 4.729, 6.401], [3.746, 9.859, 6.868], [6.428, 7.874, 8.729], [5.076, 3.48, 6.24], [2.205, 9.547, 6.327], [0.645, 10.102, 6.172], [0.906, 2.618, 6.502], [0.977, 9.071, 9.139], [0.717, 1.18, 5.7], [5.327, 3.274, 10.69], [3.995, 2.358, 6.768], [5.842, 6.102, 6.807], [2.51, 2.918, 6.376], [4.596, 0.791, 9.151], [4.283, 0.965, 10.705], [0.59, 2.769, 8.122], [10.373, 3.712, 5.826], [2.374, 9.672, 11.279], [10.183, 8.895, 5.477], [2.923, 3.175, 11.635], [4.834, 2.113, 12.981], [2.431, 3.574, 14.214], [9.958, 4.878, 22.564], [6.584, 6.196, 18.59], [8.187, 4.819, 18.965], [10.004, 9.029, 17.956], [1.209, 0.743, 22.857], [6.458, 8.652, 23.954], [2.954, 3.405, 23.956], [6.458, 10.126, 22.565], [1.582, 3.22, 16.523], [10.232, 2.508, 20.127], [6.458, 2.153, 22.372], [1.232, 1.004, 20.71], [2.806, 9.119, 18.118], [4.706, 2.108, 24.329], [1.208, 2.114, 24.329], [4.788, 1.094, 20.733], [6.327, 2.37, 20.216], [9.958, 3.407, 23.957], [2.959, 10.128, 22.571], [10.194, 7.456, 20.353], [6.455, 3.404, 23.956], [2.701, 1.121, 18.576], [1.208, 7.362, 24.33], [9.961, 8.656, 23.958], [1.235, 10.131, 18.97], [2.958, 2.156, 22.371], [2.964, 5.733, 18.14], [4.708, 0.742, 22.856], [4.706, 5.99, 22.85], [8.202, 10.016, 18.908], [6.461, 7.402, 22.367], [4.722, 6.327, 20.678], [8.204, 2.109, 24.328], [7.121, 9.648, 15.258], [5.286, 9.247, 16.338], [3.039, 2.095, 20.269], [8.209, 7.359, 24.323], [1.207, 5.995, 22.854], [6.555, 7.359, 20.271], [1.204, 4.556, 24.383], [4.327, 3.635, 20.078], [9.794, 3.562, 18.424], [1.568, 3.545, 20.099], [4.706, 4.55, 24.378], [9.985, 3.725, 16.422], [1.235, 6.116, 20.737], [9.964, 2.158, 22.373], [2.959, 8.654, 23.956], [4.996, 6.511, 15.636], [10.362, 1.737, 15.409], [7.601, 0.823, 20.266], [8.102, 6.059, 20.723], [8.206, 4.551, 24.379], [1.678, 0.267, 16.294], [9.96, 10.128, 22.57], [6.347, 8.789, 18.807], [9.65, 6.39, 18.741], [6.457, 4.875, 22.564], [3.014, 5.296, 20.028], [6.719, 3.428, 18.428], [4.709, 7.357, 24.323], [2.957, 7.405, 22.37], [9.968, 7.408, 22.37], [8.964, 9.796, 14.544], [8.207, 5.99, 22.852], [0.983, 8.867, 20.369], [2.955, 4.878, 22.568], [8.208, 0.74, 22.856], [4.71, 9.798, 24.381], [8.206, 9.8, 24.382], [1.21, 9.804, 24.386], [5.919, 7.49, 17.161], [5.63, 6.092, 13.869], [4.337, 3.89, 16.487], [7.637, 7.778, 16.263], [5.351, 1.277, 17.713], [0.518, 5.504, 16.519], [6.169, 0.824, 14.69], [1.78, 0.852, 13.408], [9.741, 4.287, 14.413], [8.419, 8.573, 20.276], [2.232, 6.468, 14.844], [8.035, 3.776, 14.036], [6.459, 8.457, 13.6], [10.048, 10.219, 16.089], [6.217, 4.305, 14.495], [4.098, 5.261, 12.927], [9.959, 0.871, 18.887], [2.666, 5.049, 16.294], [8.485, 5.174, 16.82], [7.958, 2.844, 15.686], [9.62, 6.908, 16.858], [1.754, 1.863, 15.115], [8.293, 3.362, 20.458], [8.082, 10.48, 16.885], [3.783, 10.504, 17.18], [5.93, 2.83, 16.655]]}, "run_times": ["melt and quench of 2 cells with the learned potential PET-MAD, 64 runs (169 atoms): 3,575 to 5,745 s each on 4 vCPUs (AMD EPYC).", "r²SCAN relaxation, 128 runs (169 atoms): 101 to 1,097 s each on 16 vCPUs (AMD EPYC, Intel Xeon).", "HSE06 single point, 4 runs (169 atoms): 649 to 826 s each on 16 vCPUs (AMD EPYC, Intel Xeon)."]}